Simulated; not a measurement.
{"series": "The resistance of the (30-32)[1-210] symmetric tilt boundary in hcp conductors", "what_changes": "the conductor, and with it any crystal structure and the boundary's lowest form, such as which element lies on its plane", "about": "These values are gathered from the members' own records, and the series may have further members that aren't given here. A pair of members is compared in the methods that have both. The methods disagree on it if two put it in opposite orders, each by more than any stated margin, and it's otherwise too close to tell if one is within that margin. Signs are counted likewise. A percentage is null where the mean size is within the margin. Agreement between methods doesn't show that they're right.", "quantities": [{"quantity": "the specific resistance at 300 K, in fΩ m²", "methods_and_checks": [{"for": ["Co (hcp)"], "about": "The resistance leaves out the perfect crystals' ballistic one. In a magnet each spin's resistance is found alone, and the two are combined in parallel. This method missed its lab check. As a share of what measured polycrystals show for each boundary crossed, which is itself uncertain by up to twofold, the median resistance of clean coincidence boundaries was about 90% in Al, 20% in Cu and 20% in Ni. Against less certain measurements it was about 50% in Au and 80% in Mo. Aluminium's coherent twin resisted 9 times as much as in its one measurement, in each of two programs. Earlier studies by this method missed too, as real boundaries in bulk metals resisted more than the calculated ones."}, {"for": ["Hf (hcp)", "Os (hcp)", "Re (hcp)"], "about": "Landauer transmission from plane-wave DFT, in r²SCAN, PBEsol, LAK (the meta-GGA of Lebeda, Aschebrock and Kümmel) and PBEsol+SOC (with spin–orbit coupling), across one flat, ordered boundary that r²SCAN relaxed from potentials' proposals. The resistance leaves out the perfect crystals' ballistic one. This method missed its lab check. As a share of what measured polycrystals show for each boundary crossed, which is itself uncertain by up to twofold, the median resistance of clean coincidence boundaries was about 90% in Al, 20% in Cu and 20% in Ni. Against less certain measurements it was about 50% in Au and 80% in Mo. Aluminium's coherent twin resisted 9 times as much as in its one measurement, in each of two programs. Earlier studies by this method missed too, as real boundaries in bulk metals resisted more than the calculated ones."}, {"for": ["Ru (hcp)", "Ti (hcp)", "Zr (hcp)"], "about": "Landauer transmission from plane-wave DFT, in r²SCAN, PBEsol and LAK (the meta-GGA of Lebeda, Aschebrock and Kümmel), across one flat, ordered boundary that r²SCAN relaxed from potentials' proposals. The resistance leaves out the perfect crystals' ballistic one. This method missed its lab check. As a share of what measured polycrystals show for each boundary crossed, which is itself uncertain by up to twofold, the median resistance of clean coincidence boundaries was about 90% in Al, 20% in Cu and 20% in Ni. Against less certain measurements it was about 50% in Au and 80% in Mo. Aluminium's coherent twin resisted 9 times as much as in its one measurement, in each of two programs. Earlier studies by this method missed too, as real boundaries in bulk metals resisted more than the calculated ones."}], "members": [{"member": "Co (hcp)"}, {"member": "Hf (hcp)", "r²SCAN": 2.81, "PBEsol": 2.66, "LAK": 2.95, "PBEsol+SOC": 2.7}, {"member": "Os (hcp)", "note": "In the transmission's longer slab r²SCAN leaves a force of 0.15 eV/Å on a relaxed atom.", "r²SCAN": 1.01, "PBEsol": 0.984, "LAK": 1.09, "PBEsol+SOC": 1.07}, {"member": "Re (hcp)", "note": "In the transmission's longer slab r²SCAN leaves a force of 0.12 eV/Å on a relaxed atom.", "r²SCAN": 1.12, "PBEsol": 1.06, "LAK": 1.25, "PBEsol+SOC": 1.22}, {"member": "Ru (hcp)", "r²SCAN": 0.684, "PBEsol": 0.689, "LAK": 0.685}, {"member": "Ti (hcp)", "note": "The bicrystal in which it was searched was distorted even in its grains' middles, so thicker grains may have another form.", "r²SCAN": 1.99, "PBEsol": 1.78, "LAK": 2.33}, {"member": "Zr (hcp)", "note": "Few or none of the search's random starts led straight to this form, so a lower one may well exist. The bicrystal in which it was searched was distorted even in its grains' middles, so thicker grains may have another form.", "r²SCAN": 2.21, "PBEsol": 2.19, "LAK": 2.21}]}]}